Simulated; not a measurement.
{"material": "amorphous SiO₂/largely crystalline HfO₂ with an oxide layer of 75% Nb and 25% Li", "family": "dipole layers between amorphous silica and largely crystalline hafnia", "design": {"dopant": "Li", "codopant": "Nb", "share": 75}, "added_cations_1e14_per_cm2": {"Li": 1.81, "Nb": 5.44}, "method": "Learned potentials made this structure. NEP89 quenched the two films, and PET-MAD relaxed them, and then, with every mass set to 25 u, melted the middle of the stack at 5000 K, held it at 3200 K for 4.5 ps, cooled it to 1400 K in 9 ps and then to 100 K, and relaxed it. r²SCAN at 500 eV (PAW, Γ point, dipole correction) then relaxed it for up to 12 steps, towards 0.12 eV/Å. Atoms tagged 0 stayed where the potentials put them, and those tagged 2 moved as one body. The undoped stacks' and crystalline oxides' values were calculated beforehand in the DFT code, with the same PAW files. A threshold shift is the vacuum step of a blank, which is the same stack with a layer of HfO₂, less this stack's.", "check_against_measurements": "This method missed its check: for six elements, differences between mean shifts were 0.32 V off, where 0.25 was allowed and predicting no change gives 0.44. That supports a large change's direction, and not its size. The other quantities are unchecked. No measured shift was compared for Li. No measured shift was compared for Nb.", "limits": "There is no silicon channel, gate metal or fixed charge, and the layer was put at the interface by hand. The potentials have no explicit long-range electrostatics. PET-MAD's energies favour large dipoles more than r²SCAN's do, so it probably exaggerates differences between layers. The slab's free faces can set its gap. The melt's height is fixed by an assumed volume for each oxide, which the added thickness mostly repeats.", "note": "This is one small glass. Its step scatters from glass to glass by 0.6 to 1.2 V, depending on the layer, so only the mean of many is a prediction. A state's shares are as the DFT code divides it among the atoms, and another division would give other shares.", "zero_of_the_shifts": "The blank only adds HfO₂ to HfO₂, which should shift nothing, yet its vacuum step lies 0.26 ± 0.05 V from that of the stack with no layer, for an unknown cause. So the zero of these shifts is unsure by about that much, and those from the blank were mostly more negative than the measured ones.", "threshold_shift_of_all_cells_V": {"mean": -0.38, "standard_error": 0.066, "cells": 128, "mean_from_the_stack_with_no_layer": -0.116}, "r2SCAN": {"vacuum_step_hafnia_less_silica_eV": -1.345, "slab_gap_eV": 3.472, "highest_filled_state_shares": {"O": 0.95, "Si": 0.0, "Hf": 0.01, "Nb": 0.02, "Li": 0.02}, "lowest_empty_state_shares": {"O": 0.32, "Si": 0.0, "Hf": 0.07, "Nb": 0.61, "Li": 0.0}, "threshold_shift_V": -0.263, "largest_force_left_eV_per_angstrom": 0.096, "dopants": {"Li": {"effective_coordination_number": 3.35, "oxygen_bond_angstrom": 2.096, "share_of_its_oxygens_on_Si": 0.38, "share_of_its_oxygens_on_Hf": 0.38}, "Nb": {"effective_coordination_number": 4.62, "oxygen_bond_angstrom": 1.906, "share_of_its_oxygens_on_Si": 0.19, "share_of_its_oxygens_on_Hf": 0.7}}, "Si_O_Si_bridges": 44, "oxygens_on_one_Si": 8, "O_O_bonds": 0}, "structure_from_the_learned_potentials": {"cell_angstrom": [10.5, 10.5, 29.0], "elements": "O O O Si O Si O Si O O O Si Si O Si O Si O O Si O O O Si Si O O O Si Si O Si O Si O Si O Si O Si O O Si O Si O O O O Si O O O O O O O O O O Si O Si O Si O O O O O Si O Hf Hf O Hf O O O O O O Hf O Hf Hf O Hf O Hf O O O O O Hf Hf Hf O O Hf O Hf O O O O Hf Hf O O O Hf O O O Hf O O Hf O O O Hf O O O O O O Hf O Hf O O O Hf O O Hf O O Hf O O Nb O O Nb O O O O O Li O O Nb O O Nb Nb Li O O O O Nb", "tags": "111010011010001111101001000000111001010101100100101101010011110010001110222112122122121111221112111212121121212122121122212221212111212212121221111111111111111111111111", "positions_angstrom": [[2.497, 5.879, 9.907], [3.831, 3.195, 12.432], [4.697, 0.223, 9.783], [3.048, 6.274, 8.412], [5.966, 6.064, 9.946], [3.704, 4.766, 5.947], [3.866, 1.414, 7.457], [4.923, 4.358, 12.564], [4.9, 7.338, 13.727], [5.513, 8.206, 5.332], [7.72, 6.03, 12.015], [8.765, 9.824, 6.265], [5.03, 0.634, 8.274], [2.208, 0.648, 5.508], [4.067, 8.349, 12.794], [7.196, 10.479, 10.862], [5.746, 7.338, 8.966], [2.512, 6.752, 14.757], [8.796, 1.893, 9.704], [8.962, 6.721, 6.456], [2.851, 7.695, 11.914], [8.94, 5.704, 7.736], [10.147, 10.12, 5.42], [2.724, 6.126, 11.502], [7.987, 1.631, 8.251], [7.657, 6.452, 5.485], [0.04, 3.918, 8.893], [5.44, 9.821, 7.383], [5.764, 9.775, 5.776], [8.961, 4.293, 8.532], [5.119, 8.971, 11.685], [5.572, 10.4, 11.126], [0.419, 1.338, 8.514], [3.611, 1.467, 5.857], [2.461, 5.691, 5.344], [8.442, 7.272, 12.796], [8.666, 0.412, 7.455], [8.08, 9.179, 10.317], [1.766, 6.825, 7.591], [0.351, 10.257, 8.926], [6.324, 6.992, 7.53], [8.109, 4.524, 9.878], [3.844, 1.644, 12.797], [6.371, 1.542, 8.324], [6.106, 6.777, 5.924], [9.406, 9.543, 9.417], [8.414, 3.063, 7.602], [5.112, 5.533, 5.521], [3.498, 9.532, 13.706], [1.471, 6.856, 5.982], [6.856, 8.425, 9.511], [1.149, 10.214, 10.348], [4.819, 0.511, 5.18], [3.774, 1.544, 14.394], [8.879, 8.308, 6.861], [6.224, 3.972, 11.581], [3.632, 4.993, 7.567], [3.628, 3.132, 5.534], [0.064, 0.662, 12.715], [0.712, 2.312, 10.922], [1.137, 0.846, 11.541], [8.598, 8.389, 11.62], [1.202, 9.896, 5.927], [1.726, 8.403, 5.447], [7.014, 5.207, 10.833], [1.096, 9.805, 7.531], [4.09, 7.516, 8.61], [7.354, 10.024, 5.448], [9.258, 9.498, 14.38], [4.198, 5.579, 11.844], [10.396, 2.429, 9.558], [10.402, 6.494, 5.714], [4.118, 9.334, 23.386], [9.375, 9.329, 23.398], [5.265, 0.58, 23.82], [2.531, 9.322, 19.645], [1.996, 4.123, 20.161], [0.338, 2.328, 22.001], [9.416, 7.763, 19.62], [5.59, 5.832, 22.001], [5.261, 4.083, 23.815], [6.902, 7.504, 20.066], [4.114, 5.83, 23.385], [8.121, 2.329, 21.815], [5.598, 0.813, 18.552], [1.456, 0.58, 22.283], [7.042, 4.093, 20.171], [8.468, 5.837, 19.652], [8.283, 2.467, 13.978], [5.765, 7.354, 18.221], [0.341, 9.33, 22.003], [8.116, 5.832, 21.814], [1.519, 0.568, 20.174], [9.575, 3.97, 19.412], [7.048, 2.323, 18.362], [1.451, 7.579, 22.279], [6.018, 6.37, 14.978], [2.599, 2.217, 19.558], [7.08, 5.679, 18.206], [2.825, 0.585, 23.758], [7.714, 9.248, 15.595], [0.018, 7.575, 23.813], [2.846, 5.918, 19.662], [5.26, 7.581, 23.816], [4.522, 2.781, 18.973], [8.174, 0.732, 15.912], [8.079, 0.581, 23.776], [2.751, 7.403, 16.634], [4.115, 2.33, 23.388], [1.37, 8.794, 18.044], [2.864, 5.827, 21.796], [1.457, 2.686, 18.025], [1.452, 4.078, 22.28], [2.87, 9.341, 21.798], [0.615, 4.676, 15.46], [5.596, 9.333, 22.006], [8.461, 2.308, 19.771], [0.356, 1.127, 15.594], [2.821, 4.082, 23.754], [9.373, 2.326, 23.398], [0.336, 5.828, 21.998], [6.914, 0.595, 20.248], [8.075, 7.581, 23.771], [6.706, 4.081, 22.297], [0.018, 4.077, 23.815], [3.839, 0.344, 19.329], [2.868, 2.328, 21.797], [9.199, 3.243, 16.78], [2.822, 7.582, 23.748], [5.035, 0.97, 16.713], [8.114, 9.41, 19.574], [3.431, 9.243, 16.412], [9.37, 5.827, 23.397], [3.815, 7.851, 18.806], [8.075, 4.08, 23.771], [8.125, 9.338, 21.815], [0.348, 4.242, 17.516], [0.022, 0.578, 23.818], [1.722, 7.513, 20.26], [6.71, 0.582, 22.3], [4.727, 5.456, 19.104], [5.595, 2.331, 22.007], [6.705, 7.582, 22.298], [6.811, 7.631, 16.497], [1.902, 5.827, 17.864], [7.774, 3.393, 15.599], [4.594, 6.549, 16.559], [7.856, 5.108, 15.145], [5.926, 4.042, 18.457], [9.883, 6.808, 13.384], [9.722, 5.97, 17.943], [7.504, 7.64, 14.062], [2.663, 0.927, 12.006], [6.077, 3.784, 16.595], [7.174, 2.286, 12.261], [1.608, 5.46, 12.511], [6.006, 9.869, 14.76], [4.34, 10.429, 15.269], [5.496, 4.622, 14.025], [9.253, 0.588, 19.188], [9.596, 0.846, 14.419], [0.896, 6.026, 14.234], [9.738, 0.919, 17.217], [8.933, 9.05, 17.416], [0.477, 7.378, 16.01], [6.406, 9.42, 18.362], [5.304, 1.094, 12.209], [10.288, 7.808, 17.694]]}, "structure_after_r2SCAN": {"cell_angstrom": [10.5, 10.5, 29.0], "elements": "O O O Si O Si O Si O O O Si Si O Si O Si O O Si O O O Si Si O O O Si Si O Si O Si O Si O Si O Si O O Si O Si O O O O Si O O O O O O O O O O Si O Si O Si O O O O O Si O Hf Hf O Hf O O O O O O Hf O Hf Hf O Hf O Hf O O O O O Hf Hf Hf O O Hf O Hf O O O O Hf Hf O O O Hf O O O Hf O O Hf O O O Hf O O O O O O Hf O Hf O O O Hf O O Hf O O Hf O O Nb O O Nb O O O O O Li O O Nb O O Nb Nb Li O O O O Nb", "tags": "111010011010001111101001000000111001010101100100101101010011110010001110222112122122121111221112111212121121212122121122212221212111212212121221111111111111111111111111", "positions_angstrom": [[2.48, 5.808, 9.861], [3.805, 3.037, 12.404], [4.711, 0.197, 9.78], [3.048, 6.274, 8.412], [5.943, 6.023, 9.913], [3.704, 4.766, 5.947], [3.866, 1.414, 7.457], [4.904, 4.19, 12.48], [4.92, 7.167, 13.62], [5.513, 8.206, 5.332], [7.644, 5.913, 12.001], [8.765, 9.824, 6.265], [5.03, 0.634, 8.274], [2.208, 0.648, 5.508], [4.087, 8.202, 12.72], [7.203, 10.413, 10.889], [5.738, 7.32, 8.962], [2.504, 6.584, 14.637], [8.79, 1.887, 9.712], [8.962, 6.721, 6.456], [2.861, 7.56, 11.856], [8.94, 5.704, 7.736], [10.147, 10.12, 5.42], [2.715, 5.997, 11.453], [7.987, 1.631, 8.251], [7.657, 6.452, 5.485], [0.04, 3.918, 8.893], [5.44, 9.821, 7.383], [5.764, 9.775, 5.776], [8.961, 4.293, 8.532], [5.122, 8.85, 11.608], [5.57, 10.304, 11.113], [0.398, 1.33, 8.508], [3.611, 1.467, 5.857], [2.461, 5.691, 5.344], [8.451, 7.132, 12.726], [8.666, 0.412, 7.455], [8.085, 9.124, 10.305], [1.766, 6.825, 7.591], [0.338, 10.244, 8.909], [6.324, 6.992, 7.53], [8.107, 4.503, 9.865], [3.826, 1.497, 12.808], [6.371, 1.542, 8.324], [6.106, 6.777, 5.924], [9.399, 9.528, 9.411], [8.414, 3.063, 7.602], [5.112, 5.533, 5.521], [3.515, 9.379, 13.634], [1.471, 6.856, 5.982], [6.85, 8.407, 9.49], [1.176, 10.171, 10.294], [4.819, 0.511, 5.18], [3.774, 1.373, 14.4], [8.879, 8.308, 6.861], [6.192, 3.84, 11.472], [3.632, 4.993, 7.567], [3.628, 3.132, 5.534], [0.006, 0.52, 12.612], [0.721, 2.26, 10.917], [1.129, 0.773, 11.502], [8.598, 8.263, 11.565], [1.202, 9.896, 5.927], [1.726, 8.403, 5.447], [6.961, 5.124, 10.788], [1.096, 9.805, 7.531], [4.09, 7.516, 8.61], [7.354, 10.024, 5.448], [9.273, 9.284, 14.291], [4.176, 5.411, 11.771], [10.399, 2.422, 9.559], [10.402, 6.494, 5.714], [4.208, 9.009, 23.262], [9.465, 9.004, 23.274], [5.355, 0.256, 23.696], [2.589, 9.011, 19.52], [2.059, 3.807, 20.04], [0.429, 2.004, 21.878], [9.465, 7.452, 19.483], [5.681, 5.508, 21.877], [5.351, 3.759, 23.692], [6.966, 7.196, 19.952], [4.204, 5.505, 23.262], [8.211, 2.004, 21.692], [5.655, 0.516, 18.464], [1.546, 0.256, 22.16], [7.101, 3.778, 20.051], [8.531, 5.508, 19.519], [8.295, 2.25, 13.87], [5.821, 7.052, 18.117], [0.432, 9.006, 21.879], [8.206, 5.508, 21.691], [1.575, 0.251, 20.049], [9.63, 3.652, 19.286], [7.11, 2.028, 18.239], [1.541, 7.255, 22.156], [6.044, 6.18, 14.853], [2.648, 1.901, 19.423], [7.14, 5.371, 18.088], [2.915, 0.261, 23.635], [7.736, 9.024, 15.521], [0.108, 7.25, 23.69], [2.894, 5.601, 19.531], [5.351, 7.256, 23.693], [4.577, 2.476, 18.885], [8.182, 0.503, 15.826], [8.169, 0.256, 23.653], [2.806, 7.148, 16.526], [4.206, 2.005, 23.264], [1.425, 8.47, 17.919], [2.954, 5.502, 21.673], [1.528, 2.399, 17.891], [1.542, 3.754, 22.157], [2.96, 9.017, 21.675], [0.678, 4.417, 15.318], [5.686, 9.009, 21.883], [8.522, 1.997, 19.646], [0.376, 0.865, 15.517], [2.911, 3.757, 23.631], [9.463, 2.002, 23.274], [0.426, 5.503, 21.874], [6.994, 0.292, 20.131], [8.166, 7.257, 23.648], [6.796, 3.757, 22.174], [0.108, 3.753, 23.692], [3.886, 0.035, 19.205], [2.958, 2.004, 21.674], [9.233, 3.019, 16.63], [2.912, 7.258, 23.625], [5.106, 0.732, 16.643], [8.17, 9.106, 19.456], [3.47, 8.997, 16.337], [9.46, 5.502, 23.273], [3.867, 7.549, 18.69], [8.165, 3.755, 23.648], [8.215, 9.014, 21.692], [0.419, 3.949, 17.345], [0.112, 0.253, 23.695], [1.782, 7.194, 20.136], [6.8, 0.257, 22.177], [4.778, 5.168, 18.973], [5.685, 2.006, 21.884], [6.796, 7.257, 22.174], [6.851, 7.369, 16.407], [1.95, 5.544, 17.733], [7.792, 3.18, 15.478], [4.629, 6.296, 16.431], [7.868, 4.896, 15.03], [5.969, 3.73, 18.352], [9.882, 6.615, 13.269], [9.783, 5.653, 17.828], [7.52, 7.478, 14.0], [2.631, 0.8, 12.026], [6.092, 3.511, 16.496], [7.263, 2.126, 12.106], [1.596, 5.305, 12.417], [6.015, 9.64, 14.697], [4.359, 10.218, 15.214], [5.5, 4.436, 13.934], [9.319, 0.281, 19.076], [9.604, 0.63, 14.345], [0.889, 5.827, 14.147], [9.76, 0.556, 17.111], [8.994, 8.785, 17.307], [0.42, 7.083, 15.879], [6.466, 9.126, 18.26], [5.29, 0.954, 12.231], [10.326, 7.505, 17.59]]}, "run_times": ["melt and quench of 2 cells with the learned potential PET-MAD, 64 runs (168 atoms): 2,368 to 6,025 s each on 4 vCPUs (AMD EPYC, Intel Xeon).", "r²SCAN relaxation, 128 runs (168 atoms): 86 to 1,017 s each on 16 vCPUs (AMD EPYC, Intel Xeon).", "HSE06 single point, 4 runs (168 atoms): 381 to 480 s each on 16 vCPUs (AMD EPYC)."]}